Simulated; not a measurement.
{"formula": "LiTl2Br3", "space_group": "Pnma", "property": "relaxed structure and formation energy", "method": {"name": "r²SCAN+rVV10", "program": "our DFT code"}, "notes": ["A learned potential took the relaxation's first steps, and DFT finished it. No distortion of lower symmetry was looked for, except any that an order of spins or orbitals brings, so the crystal may be unstable against one.", "The values with spin–orbit coupling rest on a further run, with no atom moved. All the others leave it out. In our tests on six compounds, our DFT code and VASP differed by 0.01 eV per atom on average in the coupling's effect on the formation energy.", "The hull is built from a list of measured and predicted phases of these elements, in the same method. Most of those were relaxed by a learned potential and then loosely by DFT, which in a few left the potential's cell as it was.", "Without spin–orbit coupling, which lowers free atoms of Tl, Pb, Bi and Po, the cohesive energy is too high.", "A label such as Tl1 counts that element's sites, in the structure's order.", "The formation energy is relative to bcc Li, hcp Tl and solid Br₂.", "Our list of phases has no other structure of this formula, so none was compared.", "Without spin–orbit coupling, the gap in r²SCAN+rVV10 of a halide of Tl or Pb is typically about 10% too narrow.", "With spin–orbit coupling a gap in r²SCAN+rVV10 is usually too narrow, so it needn't be nearer the real one than the gap without."], "structure": {"cell": {"a": 9.158, "b": 4.437, "c": 18.016}, "sites": [["Li", "4c", 0.1345, 0.25, 0.1339], ["Tl", "4c", 0.0646, 0.25, 0.7095], ["Tl", "4c", 0.2449, 0.25, 0.4568], ["Br", "4c", 0.1973, 0.25, 0.2699], ["Br", "4c", 0.3778, 0.25, 0.0696], ["Br", "4c", 0.4883, 0.25, 0.6021]], "relaxed_in": "r²SCAN+rVV10", "before_relaxation": {"source": "a calculated one from the Alexandria database", "space_group": "Pnma", "cell": {"a": 9.483, "b": 4.511, "c": 18.405}, "sites": [["Li", "4c", 0.1305, 0.25, 0.1328], ["Tl", "4c", 0.0771, 0.25, 0.7155], ["Tl", "4c", 0.2426, 0.25, 0.4595], ["Br", "4c", 0.181, 0.25, 0.2688], ["Br", "4c", 0.3705, 0.25, 0.0715], ["Br", "4c", 0.49, 0.25, 0.6005]]}}, "values": {"formation_energy_eV_per_atom": -1.198, "energy_above_hull_meV_per_atom": 17, "cohesive_energy_eV_per_atom": 2.99, "band_gap_eV": 3.08, "gap_is_direct": true, "least_direct_gap_eV": 3.08, "density_g_per_cm3": 5.95, "volume_Å3_per_atom": 30.5, "magnetic_order": "none", "formation_energy_with_spin_orbit_eV_per_atom": -1.139, "band_gap_with_spin_orbit_eV": 2.78, "least_direct_gap_with_spin_orbit_eV": 2.78, "dimensions_of_bonding": 3, "is_polar": false, "nearest_neighbours_Å": {"Li–Br": 2.51, "Tl–Br": 3.21}, "neighbours": {"Li": "4 Br (1 at 2.51, 1 at 2.52 and 2 at 2.55 Å) [LiBr₄ tetrahedron, angles 104 to 121°]", "Tl1": "7 Br at 3.29 to 3.47 Å", "Tl2": "7 Br at 3.21 to 3.47 Å", "Br1": "1 Li at 2.52 Å and 5 Tl (2 at 3.29, 2 at 3.30 and 1 at 3.40 Å)", "Br2": "1 Li at 2.51 Å and 5 Tl (2 at 3.21 and 3 at 3.40 Å)", "Br3": "2 Li at 2.55 Å (121° apart) and 4 Tl (1 at 3.44 and 3 at 3.47 Å)"}, "shortest_distances_of_other_pairs_Å": {"Li–Tl": 3.79}, "lowest_mixture_of_other_formulas": [{"formula": "TlBr", "space_group": "Pm-3m", "share_of_atoms": 0.667, "formation_energy_eV_per_atom": -0.954, "structure_is_from": "the Materials Project"}, {"formula": "LiBr", "space_group": "Fm-3m", "share_of_atoms": 0.333, "formation_energy_eV_per_atom": -1.736, "structure_is_from": "the Materials Project"}], "energy_above_that_mixture_meV_per_atom": 17}, "notes_on_the_results": {"notes": ["Through its 4 Br, Li shares edges with 7 Tl, and corners with 2 Li (Li–Br–Li 121°) and 4 Tl. Through its 7 Br, Tl1 shares faces with 2 Tl, edges with 4 Li and 7 Tl, and corners with 7 Tl. Through its 7 Br, Tl2 shares edges with 3 Li and 11 Tl, and corners with 4 Li and 3 Tl.", "The relaxed crystal is itself among the listed phases, one from Alexandria.", "No moments survive from a start with parallel spins.", "The band gap is direct, at Γ."], "on_the_method": {"known_error": "On compounds with a large volume per atom in our tests, it missed measured formation enthalpies by 0.06 eV per atom and volumes by 1.7% on average. Its competing phases and elements may have used any of our builds. Put on one zero, their energies agreed within 0.13 meV per atom in nine of ten, but about one magnetic run in fifty ended in another state."}}, "run_times": {"relaxation_and_ground_state": ["The learned potential PET-MAD, first guess at the structure, which DFT may not use (24 atoms): 11 s on 4 vCPUs (Intel Xeon).", "Our DFT code, r²SCAN+rVV10 single point, 2 runs (24 atoms, 12 k-points): 20 s and 31 s (spin-polarised) on 4 vCPUs (Intel Xeon).", "Our DFT code, r²SCAN+rVV10 relaxation, 2 runs (24 atoms): 12 s (56 k-points, 2 steps) and 14 s (12 k-points, 7 steps) on 16 vCPUs (Intel Xeon).", "Our DFT code, r²SCAN+rVV10 single point with band energies, 2 runs (24 atoms, 12 k-points): 6 s (bands at 32 k-points) and 11 s (bands at 17 k-points) on 16 vCPUs.", "Our DFT code, r²SCAN+rVV10+SOC single point with band energies, 2 runs (24 atoms, 12 k-points): 31 s (bands at 12 k-points) and 32 s (with a search for the band edges over many further k-points) on 16 vCPUs (Intel Xeon).", "Together these used 32 vCPU-minutes."]}}